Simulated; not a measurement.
{"formula": "LaFe12O19", "space_group": "Cmcm", "property": "magnetic ground state among collinear orders", "method": {"name": "r²SCAN+U (U = 2.5 eV on Fe)", "program": "dft", "known_error": "On oxides and halides with a U in our tests, it told rightly whether a magnet has a net moment or is an antiferromagnet in 158 of 184, missed measured ordered moments by 0.3 μB on average, and gave an order to 10 of 11 that really have none. Its competing phases and elements may have used any of our builds. Put on one zero, their energies agreed within 0.13 meV per atom in nine of ten, but about one magnetic run in fifty ended in another state."}, "notes": ["The moments are spins alone, and a site's is that within a sphere whose radius is about 0.4 of its atom's shortest bond.", "A label such as Fe1 counts that element's sites, in the structure's order.", "The polarisation is averaged over about 0.1 eV."], "caution": "Some of these results are doubtful; see the notes after them.", "structure": {"cell": {"a": 5.964, "b": 10.174, "c": 22.879}, "sites": [["La", "4c", 0, 0.359, 0.25], ["Fe", "4a", 0, 0, 0], ["Fe", "4c", 0, 0.0035, 0.25], ["Fe", "8f", 0, 0.1715, 0.1097], ["Fe", "8f", 0, 0.3284, 0.6897], ["Fe", "8f", 0, 0.3338, 0.527], ["Fe", "16h", 0.2485, 0.419, 0.1087], ["O", "4c", 0, 0.8198, 0.25], ["O", "8f", 0, 0.0027, 0.1546], ["O", "8f", 0, 0.154, 0.5553], ["O", "8f", 0, 0.3364, 0.0582], ["O", "8f", 0, 0.4975, 0.1531], ["O", "8g", 0.2159, 0.5802, 0.25], ["O", "16h", 0.2298, 0.0804, 0.0541], ["O", "16h", 0.2357, 0.258, 0.1563]], "relaxed_in": "r²SCAN+U (U = 2.5 eV on Fe)", "starting_structure": "a calculated one from the Materials Project"}, "values": {"magnetic_order": "ferrimagnetic", "kind_of_order_is_decided_in_this_method": true, "net_moment_μB_per_formula_unit": 21.0, "magnetisation_T": 0.71, "site_moments_μB": {"Fe1": 3.97, "Fe2": 3.74, "Fe3": 3.94, "Fe4": -3.89, "Fe5": -3.52, "Fe6": 3.94, "O2": 0.38, "O3": 0.17, "O4": 0.18, "O5": 0.13, "O6": 0.03, "O7": 0.17, "O8": 0.14}, "spin_polarisation_at_fermi_level_percent": 100, "whole_band_gap_of_the_insulating_spin_eV": 1.96, "list_of_orders": [{"order": "the ground state's order (spins opposed in none of the Fe4–Fe4 pairs at 2.78 Å, none of the Fe3–Fe6 pairs at 2.95 Å, none of the Fe1–Fe6 pairs at 3.03 Å, all of the Fe4–Fe6 pairs at 3.48 Å, none of the Fe2–Fe3 pairs at 3.64 Å, all of the Fe2–Fe4 pairs at 3.67 Å and all at 3.73 Å)", "energy_meV_per_magnetic_atom": -178}, {"order": "spins opposed in none of the Fe4–Fe4 pairs at 2.78 Å, none of the Fe3–Fe6 pairs at 2.95 Å, half of the Fe1–Fe6 pairs at 3.03 Å, all of the Fe4–Fe6 pairs at 3.48 Å, none of the Fe2–Fe3 pairs at 3.64 Å, all of the Fe2–Fe4 pairs at 3.67 Å and all at 3.73 Å", "energy_meV_per_magnetic_atom": -155}, {"order": "spins opposed in none of the Fe4–Fe4 pairs at 2.78 Å, none of the Fe3–Fe6 pairs at 2.95 Å, none of the Fe1–Fe6 pairs at 3.03 Å, all of the Fe4–Fe6 pairs at 3.48 Å, all of the Fe2–Fe3 pairs at 3.64 Å, none of the Fe2–Fe4 pairs at 3.67 Å and none at 3.73 Å", "energy_meV_per_magnetic_atom": -154}, {"order": "spins opposed in all of the Fe4–Fe4 pairs at 2.78 Å, none of the Fe3–Fe6 pairs at 2.95 Å, all of the Fe1–Fe6 pairs at 3.03 Å, all of the Fe4–Fe6 pairs at 3.48 Å, half of the Fe2–Fe3 pairs at 3.64 Å, half of the Fe2–Fe4 pairs at 3.67 Å and half at 3.73 Å", "energy_meV_per_magnetic_atom": -141}, {"order": "parallel spins", "energy_meV_per_magnetic_atom": 0}]}, "ground_state": {"method": "r²SCAN+U", "program": "dft", "energy_above_hull_meV_per_atom": 33}, "notes_on_the_results": {"notes": ["By their coarse meshes of k-points, the list's energies can be several meV off.", "Spins are parallel out to 3.06 Å, and opposed in all of the Fe1–Fe5 pairs at 3.45 Å and in all of the Fe5–Fe6 pairs at 3.47 Å.", "This is the lowest state found from 88 collinear starts. The list's distances and energies, per Fe, are from rougher runs with fewer k-points, on the structure relaxed from parallel spins. With the two compared states relaxed and with the full k-points, this state lies 185 meV per Fe below parallel spins. The list leaves out further states, from −140 up.", "The electrons with a U may settle in several states, and this is the lowest that a search found in this cell.", "The ground state's Fermi level lies about 0.1 eV above a gap of about 1.5 eV, with 2 electrons between them for every 64 atoms. It is a half-metal, with its gap in the minority spin.", "The crystal comes out as a metal with its U, which suits insulators: a U favours moments, and an order of charges or orbitals that would open a gap can be missed."]}}